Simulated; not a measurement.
{"material": "amorphous SiO₂/largely crystalline HfO₂ with an oxide layer of 50% Tm and 50% Zr", "family": "dipole layers between amorphous silica and largely crystalline hafnia", "design": {"dopant": "Tm", "codopant": "Zr", "share": 50}, "added_cations_1e14_per_cm2": {"Tm": 3.63, "Zr": 3.63}, "method": "Learned potentials made this structure. NEP89 quenched the two films, and PET-MAD relaxed them, and then, with every mass set to 25 u, melted the middle of the stack at 5000 K, held it at 3200 K for 4.5 ps, cooled it to 1400 K in 9 ps and then to 100 K, and relaxed it. r²SCAN in our DFT code at 500 eV (PAW, Γ point, dipole correction) then relaxed it for up to 12 steps, towards 0.12 eV/Å. Atoms tagged 0 stayed where the potentials put them, and those tagged 2 moved as one body. The undoped stacks' and crystalline oxides' values were calculated beforehand in our DFT code, with the same PAW files. A threshold shift is the vacuum step of a blank, which is the same stack with a layer of HfO₂, less this stack's. The learned potential is poor for open 4f shells, so it melted Lu in place of Tm, and only the DFT relaxation tells the two apart. There Tm is trivalent, with its 4f electrons held in the core, so their levels are left out of the gap.", "check_against_measurements": "This method missed its check: for six elements, differences between mean shifts were 0.32 V off, where 0.25 was allowed and predicting no change gives 0.44. That supports a large change's direction, and not its size. The other quantities are unchecked. No measured shift was compared for Tm. No measured shift was compared for Zr.", "limits": "There is no silicon channel, gate metal or fixed charge, and the layer was put at the interface by hand. The potentials have no explicit long-range electrostatics. PET-MAD's energies favour large dipoles more than r²SCAN's do, so it probably exaggerates differences between layers. The slab's free faces can set its gap. The melt's height is fixed by an assumed volume for each oxide, which the added thickness mostly repeats.", "note": "This is one small glass. Its step scatters from glass to glass by 0.6 to 1.2 V, depending on the layer, so only the mean of many is a prediction. A state's shares are as our DFT code divides it among the atoms, and another division would give other shares.", "caution": "Some of these results are doubtful; see the notes after them.", "zero_of_the_shifts": "The blank only adds HfO₂ to HfO₂, which should shift nothing, yet its vacuum step lies 0.26 ± 0.05 V from that of the stack with no layer, for an unknown cause. So the zero of these shifts is unsure by about that much, and those from the blank were mostly more negative than the measured ones. This layer's mean shift is negative from the blank and positive from the stack with no layer, so the calculation doesn't show which way it moves a threshold.", "threshold_shift_of_all_cells_V": {"mean": -0.135, "standard_error": 0.071, "cells": 128, "mean_from_the_stack_with_no_layer": 0.13}, "r2SCAN": {"vacuum_step_hafnia_less_silica_eV": -2.418, "slab_gap_eV": 3.522, "highest_filled_state_shares": {"Si": 0.03, "O": 0.95, "Hf": 0.0, "Zr": 0.0, "Tm": 0.01}, "lowest_empty_state_shares": {"Si": 0.01, "O": 0.41, "Hf": 0.12, "Zr": 0.44, "Tm": 0.02}, "threshold_shift_V": 0.552, "largest_force_left_eV_per_angstrom": 0.079, "dopants": {"Tm": {"effective_coordination_number": 5.4, "oxygen_bond_angstrom": 2.222, "share_of_its_oxygens_on_Si": 0.67, "share_of_its_oxygens_on_Hf": 0.43}, "Zr": {"effective_coordination_number": 5.44, "oxygen_bond_angstrom": 2.083, "share_of_its_oxygens_on_Si": 0.26, "share_of_its_oxygens_on_Hf": 0.74}}, "Si_O_Si_bridges": 39, "oxygens_on_one_Si": 18, "O_O_bonds": 0}, "structure_from_the_learned_potentials": {"cell_angstrom": [10.5, 10.5, 29.0], "elements": "Si O O O O Si O Si O O O O O O O O Si O O O O Si Si O Si Si Si Si O O O O O O O O O Si O O O Si Si O O O Si O Si Si Si Si O O Si O O O O O O O Si Si O O Si Si O Si O O O O O O O Hf O O O O O O Hf Hf Hf Hf Hf Hf Hf O O Hf Hf Hf Hf Hf Hf Hf Hf Hf Hf O O O O O Hf O O O Hf O O Hf O O O O O O O O O O O O O Hf O O Hf O O O O O Hf O O O O O Zr Zr O Tm Zr O O O O Tm O O O Zr O O O Tm O O Tm O", "tags": "0000011001100101111111111000100010000001101111100111010010010100111111102211121211121211122221211111122122122111212211122212221222112222111221121111111111111111111111", "positions_angstrom": [[9.438, 1.567, 7.283], [3.667, 6.087, 7.442], [10.252, 8.343, 5.662], [7.912, 2.169, 7.435], [0.241, 3.894, 8.564], [0.487, 10.218, 12.735], [2.023, 9.798, 12.352], [0.986, 3.529, 7.19], [6.335, 0.138, 7.197], [9.252, 5.472, 12.6], [5.957, 9.518, 10.033], [3.45, 8.221, 8.965], [4.907, 9.695, 5.305], [1.544, 2.236, 10.523], [9.073, 8.654, 8.161], [2.495, 4.196, 12.443], [5.085, 7.28, 19.035], [6.687, 1.057, 11.657], [0.739, 5.368, 10.673], [5.838, 3.035, 13.347], [3.401, 4.63, 14.874], [6.161, 7.938, 10.524], [6.991, 1.981, 12.924], [3.031, 1.262, 16.058], [10.152, 4.962, 9.578], [6.342, 1.71, 7.552], [2.511, 9.424, 8.375], [1.383, 8.343, 5.866], [7.572, 1.256, 14.282], [2.467, 2.821, 7.313], [5.47, 8.047, 7.245], [5.261, 2.635, 6.736], [8.254, 4.221, 15.238], [9.355, 0.16, 6.502], [1.267, 4.969, 6.516], [10.402, 2.577, 6.427], [9.43, 6.233, 8.902], [3.481, 10.419, 5.717], [10.253, 1.352, 8.676], [1.756, 10.335, 9.46], [5.45, 6.822, 9.509], [2.72, 5.62, 6.196], [2.306, 5.157, 13.766], [9.036, 4.006, 10.35], [5.857, 1.577, 9.176], [5.568, 7.754, 12.0], [1.731, 2.844, 12.025], [7.583, 8.795, 5.917], [6.082, 9.27, 6.382], [5.679, 0.55, 10.455], [3.315, 0.294, 12.553], [9.156, 7.726, 9.51], [2.229, 6.995, 5.432], [10.41, 0.37, 11.331], [9.071, 9.065, 6.573], [2.196, 9.582, 5.147], [0.161, 3.152, 12.486], [1.453, 8.596, 7.472], [3.56, 4.339, 5.529], [7.744, 7.712, 10.319], [3.37, 10.364, 7.357], [10.282, 8.07, 10.595], [4.518, 7.212, 8.254], [3.714, 2.834, 6.216], [3.631, 7.915, 15.815], [9.524, 9.748, 15.746], [9.32, 4.05, 11.917], [9.946, 8.393, 14.972], [0.26, 0.766, 13.973], [0.683, 0.941, 9.963], [0.813, 5.164, 14.393], [3.457, 1.497, 5.286], [0.319, 9.916, 21.827], [3.824, 2.142, 22.035], [10.43, 8.774, 13.412], [10.237, 4.089, 17.867], [5.802, 7.365, 17.634], [7.322, 0.67, 23.416], [1.874, 9.632, 16.007], [7.318, 9.916, 21.828], [9.124, 3.543, 20.164], [5.539, 0.729, 19.562], [2.097, 8.892, 20.248], [5.57, 7.077, 23.846], [7.421, 4.842, 19.778], [3.822, 0.668, 23.414], [0.642, 10.401, 19.764], [7.501, 10.232, 19.619], [3.872, 4.713, 19.716], [2.07, 8.507, 22.311], [9.071, 3.26, 22.331], [9.069, 4.634, 23.8], [2.072, 1.82, 23.851], [9.412, 7.755, 18.53], [5.571, 8.507, 22.311], [2.069, 8.01, 17.256], [9.26, 2.318, 18.344], [5.732, 2.346, 18.172], [6.987, 7.416, 16.05], [0.761, 0.76, 16.14], [3.748, 10.187, 19.786], [7.32, 5.926, 23.426], [3.82, 5.927, 23.425], [5.553, 3.475, 20.116], [9.07, 7.076, 23.846], [5.569, 9.881, 23.778], [6.32, 9.179, 15.4], [2.068, 4.634, 23.8], [5.572, 3.259, 22.332], [5.719, 5.988, 19.84], [1.058, 2.802, 15.709], [3.566, 6.621, 18.83], [0.32, 5.926, 23.424], [7.327, 3.66, 18.19], [3.818, 4.667, 21.846], [0.321, 0.67, 23.414], [0.448, 9.088, 18.206], [0.499, 1.262, 18.097], [5.575, 0.72, 16.751], [0.319, 4.668, 21.845], [5.57, 4.635, 23.8], [7.321, 4.668, 21.845], [2.009, 4.142, 20.113], [0.321, 2.145, 22.036], [9.073, 9.879, 23.779], [2.069, 7.076, 23.844], [2.303, 0.976, 19.931], [3.821, 7.39, 22.029], [0.32, 7.39, 22.028], [9.071, 8.506, 22.311], [0.692, 6.53, 18.351], [8.703, 7.373, 14.842], [2.072, 3.259, 22.331], [9.072, 1.819, 23.853], [7.32, 7.39, 22.028], [7.322, 2.144, 22.037], [9.196, 0.828, 19.874], [8.42, 6.534, 17.261], [0.217, 4.966, 19.611], [5.573, 1.819, 23.853], [2.072, 9.881, 23.779], [4.101, 10.037, 13.792], [8.947, 8.77, 20.201], [3.816, 9.915, 21.826], [3.033, 3.182, 16.237], [7.556, 0.216, 16.185], [4.216, 0.537, 11.224], [9.591, 2.632, 14.427], [6.282, 4.239, 14.868], [5.921, 6.239, 14.811], [5.379, 8.568, 20.031], [2.589, 1.728, 12.884], [0.489, 7.487, 15.882], [4.402, 7.646, 13.7], [9.205, 1.67, 16.323], [3.755, 3.408, 18.173], [5.327, 3.271, 16.276], [4.103, 9.964, 15.953], [8.986, 6.135, 19.824], [2.585, 6.658, 13.185], [7.885, 9.187, 17.861], [0.376, 6.795, 12.128], [3.533, 9.384, 17.954], [7.526, 1.202, 18.095], [9.919, 5.488, 16.046], [8.272, 2.975, 12.613]]}, "structure_after_r2SCAN": {"cell_angstrom": [10.5, 10.5, 29.0], "elements": "Si O O O O Si O Si O O O O O O O O Si O O O O Si Si O Si Si Si Si O O O O O O O O O Si O O O Si Si O O O Si O Si Si Si Si O O Si O O O O O O O Si Si O O Si Si O Si O O O O O O O Hf O O O O O O Hf Hf Hf Hf Hf Hf Hf O O Hf Hf Hf Hf Hf Hf Hf Hf Hf Hf O O O O O Hf O O O Hf O O Hf O O O O O O O O O O O O O Hf O O Hf O O O O O Hf O O O O O Zr Zr O Tm Zr O O O O Tm O O O Zr O O O Tm O O Tm O", "tags": "0000011001100101111111111000100010000001101111100111010010010100111111102211121211121211122221211111122122122111212211122212221222112222111221121111111111111111111111", "positions_angstrom": [[9.438, 1.567, 7.283], [3.667, 6.087, 7.442], [10.252, 8.343, 5.662], [7.912, 2.169, 7.435], [0.241, 3.894, 8.564], [0.53, 10.295, 12.681], [2.07, 9.891, 12.319], [0.986, 3.529, 7.19], [6.335, 0.138, 7.197], [9.201, 5.449, 12.594], [5.967, 9.538, 9.925], [3.45, 8.221, 8.965], [4.907, 9.695, 5.305], [1.577, 2.256, 10.44], [9.073, 8.654, 8.161], [2.53, 4.277, 12.258], [5.125, 7.612, 18.829], [6.695, 1.006, 11.598], [0.645, 5.325, 10.706], [5.828, 3.092, 13.152], [3.484, 4.756, 14.642], [6.197, 7.983, 10.456], [6.983, 2.023, 12.789], [3.047, 1.444, 16.053], [10.116, 4.954, 9.544], [6.342, 1.71, 7.552], [2.511, 9.424, 8.375], [1.383, 8.343, 5.866], [7.572, 1.365, 14.177], [2.467, 2.821, 7.313], [5.47, 8.047, 7.245], [5.261, 2.635, 6.736], [8.198, 4.309, 15.073], [9.355, 0.16, 6.502], [1.267, 4.969, 6.516], [10.402, 2.577, 6.427], [9.43, 6.233, 8.902], [3.481, 10.419, 5.717], [10.253, 1.352, 8.676], [1.768, 10.329, 9.465], [5.478, 6.836, 9.494], [2.72, 5.62, 6.196], [2.386, 5.276, 13.544], [8.962, 4.029, 10.268], [5.857, 1.619, 9.153], [5.622, 7.864, 11.94], [1.749, 2.92, 11.909], [7.583, 8.795, 5.917], [6.082, 9.27, 6.382], [5.685, 0.556, 10.381], [3.342, 0.413, 12.455], [9.179, 7.734, 9.492], [2.229, 6.995, 5.432], [10.423, 0.415, 11.293], [9.071, 9.065, 6.573], [2.196, 9.582, 5.147], [0.182, 3.193, 12.392], [1.453, 8.596, 7.472], [3.56, 4.339, 5.529], [7.779, 7.738, 10.312], [3.37, 10.364, 7.357], [10.326, 8.083, 10.548], [4.518, 7.212, 8.254], [3.714, 2.834, 6.216], [3.661, 8.082, 15.693], [9.418, 9.819, 15.602], [9.327, 4.077, 11.815], [9.923, 8.509, 14.84], [0.29, 0.839, 13.912], [0.705, 0.953, 9.926], [0.897, 5.389, 14.178], [3.457, 1.497, 5.286], [0.366, 10.294, 21.597], [3.87, 2.52, 21.806], [10.464, 8.856, 13.309], [10.27, 4.443, 17.637], [5.852, 7.69, 17.435], [7.369, 1.048, 23.186], [1.932, 9.803, 15.743], [7.364, 10.294, 21.599], [9.16, 3.898, 19.94], [5.58, 1.065, 19.383], [2.127, 9.242, 20.024], [5.616, 7.455, 23.617], [7.481, 5.204, 19.526], [3.868, 1.046, 23.185], [0.69, 10.754, 19.545], [7.552, 10.592, 19.429], [3.914, 5.043, 19.482], [2.117, 8.885, 22.082], [9.117, 3.638, 22.102], [9.115, 5.012, 23.571], [2.118, 2.198, 23.621], [9.47, 8.09, 18.294], [5.617, 8.885, 22.082], [2.118, 8.253, 17.095], [9.311, 2.638, 18.127], [5.777, 2.665, 17.971], [6.991, 7.574, 15.83], [0.842, 0.924, 16.055], [3.8, 10.53, 19.562], [7.366, 6.304, 23.196], [3.866, 6.305, 23.196], [5.594, 3.819, 19.892], [9.116, 7.454, 23.617], [5.615, 10.259, 23.549], [6.358, 9.345, 15.239], [2.115, 5.012, 23.57], [5.618, 3.637, 22.102], [5.764, 6.324, 19.628], [1.078, 2.972, 15.502], [3.609, 6.954, 18.626], [0.366, 6.304, 23.195], [7.355, 3.999, 17.962], [3.865, 5.045, 21.617], [0.368, 1.048, 23.185], [0.486, 9.502, 17.926], [0.591, 1.662, 17.951], [5.603, 0.905, 16.622], [0.366, 5.046, 21.615], [5.616, 5.013, 23.57], [7.367, 5.047, 21.616], [2.054, 4.462, 19.909], [0.367, 2.523, 21.806], [9.12, 10.257, 23.55], [2.116, 7.454, 23.615], [2.367, 1.317, 19.723], [3.867, 7.768, 21.8], [0.366, 7.768, 21.798], [9.117, 8.884, 22.082], [0.802, 6.924, 18.308], [8.736, 7.425, 14.619], [2.119, 3.637, 22.102], [9.118, 2.197, 23.624], [7.366, 7.768, 21.799], [7.369, 2.522, 21.807], [9.248, 1.195, 19.666], [8.45, 6.799, 17.087], [0.269, 5.309, 19.398], [5.62, 2.197, 23.624], [2.118, 10.26, 23.55], [4.176, 10.219, 13.682], [9.059, 9.132, 19.98], [3.862, 10.293, 21.597], [3.009, 3.376, 16.058], [7.564, 0.392, 16.067], [4.208, 0.588, 11.106], [9.556, 2.654, 14.274], [6.252, 4.372, 14.626], [5.909, 6.388, 14.654], [5.412, 8.9, 19.823], [2.62, 1.84, 12.806], [0.451, 7.652, 15.803], [4.396, 7.807, 13.582], [9.281, 1.77, 16.195], [3.789, 3.76, 17.943], [5.349, 3.426, 16.064], [4.163, 10.165, 15.808], [9.041, 6.49, 19.613], [2.658, 6.764, 12.95], [7.897, 9.503, 17.745], [0.339, 6.821, 12.12], [3.551, 9.644, 17.776], [7.549, 1.55, 17.916], [9.85, 5.647, 15.734], [8.292, 2.958, 12.462]]}, "notes_on_the_results": {"known_limit": "Where our DFT code holds a lanthanide's 4f shell in the core, it uses pslibrary's PAW files with an added f projector. That projector was set by agreement with VASP, so a repeat in VASP isn't wholly independent. "}, "run_times": ["melt and quench of 2 cells with the learned potential PET-MAD, 64 runs (166 atoms): 2,627 to 6,850 s each on 4 vCPUs (AMD EPYC, Intel Xeon).", "r²SCAN relaxation in our DFT code, 128 runs (166 atoms): 137 to 1,995 s each on 16 vCPUs (AMD EPYC, Intel Xeon).", "HSE06 single point in our DFT code, 4 runs (166 atoms): 693 to 1,357 s each on 16 vCPUs (AMD EPYC, Intel Xeon)."]}